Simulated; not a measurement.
{"formula": "AgZnPO4", "space_group": "P2_1", "property": "point defect", "of": {"defect": "interstitial H"}, "method": {"name": "r²SCAN supercell at one k-point, searched from several starting structures in PBEsol, corrected for its size, and set against HSE06's band edges", "program": "VASP 6.6.1, with our DFT code for the band edges and the permittivity, and pydefect 0.10.1 for the correction", "known_error": "Hydrogen's levels were 0.07 eV from measured ones on average in eight semiconductors, though in wide gaps it came out deep where a shallow state is also seen; formation energies were 0.5 eV off for Schottky and Frenkel pairs, nearly all in halides, and a like calculation of neutral oxygen vacancies was 0.8 eV off."}, "notes": ["Charges from +1 to −1 were calculated, in a supercell of 56 atoms whose images lie 9.7 Å apart. There, at one mean-value k-point, away from Γ, VASP relaxed twelve defect structures with PBEsol, and then, with r²SCAN, the best at each charge that the defect held. A relaxation stops, often at its first step in the second functional, once it is predicted to gain under 4 meV more in the first or 8 meV in the second, and that gain is counted. One that runs out of steps may have up to 50 meV left. The size correction (after Kumagai and Oba) uses a static permittivity of 8.0 to 8.6 by axis.", "Only its likeliest places were calculated, so a lower one may have been missed. Only the nearest neighbours are listed, so longer bonds may be left out. HSE06 often makes so wide a gap too narrow, by a few tenths of an eV or, in the widest, by over 2 eV, so levels may lie further from one edge or both than is given, and one just inside the true gap may be missed. The edges' error also passes into the formation energies of charged states, and of those with a shallow or localised carrier.", "The remaining notes are on the crystal's structure and ground state.", "r²SCAN puts Cu's and Ag's filled d levels too high, so such a compound's gap is typically 0.8 to 1.5 eV too narrow, and can close."], "caution": "Some of these results are doubtful; see the notes after them.", "values": {"host_band_gap_eV": 3.89, "stable_charges": [1, -1], "transition_levels": [{"charges": "+1/-1", "above_valence_band_eV": 2.94, "below_conduction_band_eV": 0.95}], "formation_energy_with_fermi_level_at_valence_band_top_eV": {"+1": -0.86, "0": 2.81, "-1": 5.01}, "formation_energy_with_fermi_level_in_mid_gap_eV": 1.08, "growth_for_these_energies": {"chemical_potentials_from_elements_at_0_K_eV": {"H": -1.12}, "in_equilibrium_with": ["elemental Ag", "solid Ag₃PO₄ (structure by analogy)", "solid Zn₃(PO₄)₂ from the Materials Project", "solid Zn₂P₂O₇ from the Materials Project", "solid Zn₃(PO₄)₂·H₂O from the Materials Project"]}}, "structure": {"cell": {"a": 5.009, "b": 8.322, "c": 8.889, "beta": 90.42}, "sites": [["Ag", "2a", 0.0392, 0, -0.0018], ["Ag", "2a", 0.459, 0.0055, 0.5073], ["Zn", "2a", 0.0555, 0.6927, 0.6689], ["Zn", "2a", 0.4785, 0.6879, 0.171], ["P", "2a", 0.0211, 0.3098, 0.6652], ["P", "2a", 0.4368, 0.2979, 0.1655], ["O", "2a", 0.1574, 0.7789, 0.474], ["O", "2a", 0.1641, 0.8195, 0.1967], ["O", "2a", 0.1734, 0.4703, 0.6519], ["O", "2a", 0.2301, 0.1745, 0.6821], ["O", "2a", 0.2565, 0.798, 0.8266], ["O", "2a", 0.3243, 0.2101, 0.3039], ["O", "2a", 0.3289, 0.4717, 0.163], ["O", "2a", 0.3403, 0.2139, 0.0199]], "relaxed_in": "r²SCAN", "starting_structure": "a calculated one from the Alexandria database"}, "ground_state": {"method": "r²SCAN", "program": "our DFT code", "energy_above_hull_meV_per_atom": 9, "magnetic_order": "none"}, "notes_on_the_results": {"notes": ["Aligned by the mean electrostatic potential, HSE06's valence-band top lies 0.95 eV below r²SCAN's, and its conduction-band bottom 0.48 eV above r²SCAN's, whose gap is 2.46 eV with the supercell's settings. Unless it is said below, a deep level stays put while those edges move, so its depth changes by that edge's shift.", "The level (+1/−1) takes more than one electron at once (negative U), and there the charge 0 lies 0.73 eV higher.", "At a charge of +1, it has 1 O at 0.98 Å. At a charge of −1, it has 1 Ag at 1.70 Å and 1 Zn at 1.76 Å.", "By these energies the crystal can't form from O₂ at 1000 K and 1 bar (−1.10 eV for O), so the growth that needs the least of that gas is taken, whether or not it is the best. From H₂ gas at 1000 K and 1 bar, whatever else that would form, H⁺ costs −1.27 eV with the Fermi level at the valence-band top.", "At a charge of −1 at least one starting structure didn't settle, or rearranged the whole cell, and is left out.", "Steam and hydrogen's other gaseous compounds are counted only as solids at 0 K, so in a crystal that hydrogen reduces easily the true formation energy is higher. With the Fermi level less than 0.86 eV above the valence-band top its energy is below zero, so it would form until it had pushed the Fermi level back.", "The remaining notes are on the crystal's structure and ground state.", "The crystal lies 9 meV per atom above another structure of this formula, a measured one (COD 2228075) in space group P2_1/c."]}, "run_times": {"this_property": ["Our DFT code, r²SCAN single point (28 atoms, 24 k-points): 37 s on 4 vCPUs (Intel Xeon).", "Our DFT code, HSE06 single point with band energies (28 atoms, 45 k-points, bands at 4 k-points): 10 min on 16 vCPUs (Intel Xeon).", "Our DFT code, r²SCAN single point with band energies (28 atoms, 54 k-points, bands at 4 k-points): 16 s on 16 vCPUs (Intel Xeon).", "Our DFT code, r²SCAN DFPT Γ-point phonons, permittivity and Born charges with their ground state (28 atoms, 54 k-points, further k-points of its own for the field's response): 5.4 min on 16 vCPUs (Intel Xeon).", "pydefect, finite-size charge corrections, 12 runs: 2 to 4 s each on 4 vCPUs, summing to 28 s.", "Its runs, timed or not, include those on the perfect crystal, and any on an element, but not those behind its hull of competing phases."]}}